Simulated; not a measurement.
{"material": "amorphous SiO₂/largely crystalline HfO₂ with an oxide layer of 50% Lu and 50% Pa", "family": "dipole layers between amorphous silica and largely crystalline hafnia", "design": {"dopant": "Lu", "codopant": "Pa", "share": 50}, "added_cations_1e14_per_cm2": {"Lu": 3.63, "Pa": 3.63}, "method": "Learned potentials made this structure. NEP89 quenched the two films, and PET-MAD relaxed them, and then, with every mass set to 25 u, melted the middle of the stack at 5000 K, held it at 3200 K for 4.5 ps, cooled it to 1400 K in 9 ps and then to 100 K, and relaxed it. r²SCAN at 500 eV (PAW, Γ point, dipole correction) then relaxed it for up to 12 steps, towards 0.12 eV/Å. Atoms tagged 0 stayed where the potentials put them, and those tagged 2 moved as one body. The undoped stacks' and crystalline oxides' values were calculated beforehand in the DFT code, with the same PAW files. A threshold shift is the vacuum step of a blank, which is the same stack with a layer of HfO₂, less this stack's.", "check_against_measurements": "This method missed its check: for six elements, differences between mean shifts were 0.32 V off, where 0.25 was allowed and predicting no change gives 0.44. That supports a large change's direction, and not its size. The other quantities are unchecked. No measured shift was compared for Lu. No measured shift was compared for Pa.", "limits": "There is no silicon channel, gate metal or fixed charge, and the layer was put at the interface by hand. The potentials have no explicit long-range electrostatics. PET-MAD's energies favour large dipoles more than r²SCAN's do, so it probably exaggerates differences between layers. The slab's free faces can set its gap. The melt's height is fixed by an assumed volume for each oxide, which the added thickness mostly repeats.", "note": "This is one small glass. Its step scatters from glass to glass by 0.6 to 1.2 V, depending on the layer, so only the mean of many is a prediction. A state's shares are as the DFT code divides it among the atoms, and another division would give other shares.", "zero_of_the_shifts": "The blank only adds HfO₂ to HfO₂, which should shift nothing, yet its vacuum step lies 0.26 ± 0.05 V from that of the stack with no layer, for an unknown cause. So the zero of these shifts is unsure by about that much, and those from the blank were mostly more negative than the measured ones.", "threshold_shift_of_all_cells_V": {"mean": 0.011, "standard_error": 0.061, "cells": 128, "mean_from_the_stack_with_no_layer": 0.276}, "r2SCAN": {"vacuum_step_hafnia_less_silica_eV": -2.041, "slab_gap_eV": 2.548, "highest_filled_state_shares": {"Si": 0.03, "O": 0.88, "Hf": 0.0, "Lu": 0.08, "Pa": 0.0}, "lowest_empty_state_shares": {"Si": 0.0, "O": 0.09, "Hf": 0.0, "Lu": 0.0, "Pa": 0.9}, "threshold_shift_V": 0.414, "largest_force_left_eV_per_angstrom": 0.1, "dopants": {"Lu": {"effective_coordination_number": 5.33, "oxygen_bond_angstrom": 2.211, "share_of_its_oxygens_on_Si": 0.53, "share_of_its_oxygens_on_Hf": 0.32}, "Pa": {"effective_coordination_number": 4.74, "oxygen_bond_angstrom": 2.134, "share_of_its_oxygens_on_Si": 0.26, "share_of_its_oxygens_on_Hf": 0.53}}, "Si_O_Si_bridges": 40, "oxygens_on_one_Si": 16, "O_O_bonds": 0}, "structure_from_the_learned_potentials": {"cell_angstrom": [10.5, 10.5, 29.0], "elements": "Si Si O O Si O O Si O Si Si Si O O O O Si Si O O O O Si O O O O O Si O Si O O O O O Si O Si O Si O O O O O O O O O Si O Si Si Si Si O Si O O O O O Si Si O O O O O O Si O O O O O O Hf O O O O O Hf O O Hf O Hf O O Hf O O O Hf Hf O Hf Hf O O Hf O O O O Hf Hf O Hf Hf Hf O O O O Hf O O O O O O O Hf O Hf Hf O O Hf O O O O Hf Hf Hf O Hf O O O O Lu O O Pa Pa O O O O O O Lu Lu Lu O Pa O Pa O O O O", "tags": "100111101110010111010010101001011010100111000111111010001110000100111010112212212112222221111121121222211212222121211112221111112122212121211122111111111111111111111111", "positions_angstrom": [[9.225, 1.517, 16.069], [10.06, 7.42, 6.144], [2.42, 7.739, 7.282], [3.359, 7.996, 9.592], [1.76, 1.873, 11.612], [0.776, 3.558, 9.268], [6.533, 4.102, 10.448], [6.4, 3.985, 6.69], [5.537, 9.775, 10.356], [3.801, 10.105, 16.179], [5.692, 8.592, 11.482], [7.18, 6.887, 5.837], [9.618, 8.591, 7.196], [4.554, 9.04, 15.109], [2.889, 2.609, 8.206], [0.488, 9.645, 9.892], [10.277, 3.477, 10.536], [7.741, 4.377, 9.476], [6.654, 5.325, 5.748], [10.435, 4.695, 11.538], [2.307, 5.9, 5.486], [6.117, 7.909, 5.107], [3.425, 4.584, 11.286], [0.992, 3.598, 6.68], [4.089, 4.401, 9.827], [8.722, 7.001, 5.278], [9.493, 7.816, 11.153], [6.251, 1.048, 8.254], [8.091, 9.01, 7.56], [4.397, 4.748, 12.539], [3.432, 8.661, 8.132], [2.286, 0.875, 10.437], [2.072, 8.019, 15.736], [0.709, 1.144, 8.128], [7.425, 0.895, 10.857], [4.889, 4.062, 7.26], [8.233, 6.775, 11.1], [2.571, 5.163, 7.961], [4.986, 8.916, 5.732], [1.66, 8.332, 11.73], [1.558, 0.155, 9.15], [10.228, 9.797, 12.699], [0.806, 8.001, 5.24], [0.138, 6.085, 6.904], [6.625, 2.439, 6.109], [6.8, 7.564, 10.963], [0.161, 2.078, 11.35], [10.455, 2.411, 15.444], [1.989, 1.383, 13.137], [8.851, 3.249, 9.839], [2.923, 7.553, 11.071], [2.778, 10.134, 8.125], [0.151, 8.938, 11.362], [1.266, 2.675, 8.015], [3.678, 4.028, 8.326], [6.469, 0.862, 6.629], [8.372, 5.87, 9.765], [6.06, 8.785, 14.562], [6.598, 7.339, 15.209], [7.447, 4.266, 7.889], [7.717, 10.283, 6.573], [4.834, 8.659, 7.338], [3.55, 8.438, 5.045], [6.727, 0.143, 9.588], [1.484, 5.181, 6.735], [7.299, 7.582, 7.323], [2.485, 3.3, 11.513], [7.816, 9.554, 9.046], [0.439, 6.819, 13.896], [5.354, 0.035, 5.704], [6.194, 9.147, 12.945], [2.321, 7.546, 5.667], [2.337, 0.198, 15.545], [10.458, 1.598, 19.71], [3.758, 4.373, 23.904], [6.204, 7.867, 23.951], [1.308, 4.188, 14.318], [6.523, 6.115, 22.139], [7.64, 0.867, 22.419], [3.29, 6.063, 18.246], [3.802, 6.112, 21.943], [10.074, 8.022, 16.318], [5.147, 8.224, 19.799], [9.057, 9.615, 21.942], [7.641, 4.366, 22.425], [9.011, 7.867, 23.9], [3.757, 0.868, 23.894], [2.392, 7.864, 22.421], [6.199, 0.863, 23.944], [8.704, 6.131, 19.62], [7.977, 0.733, 20.366], [6.524, 9.328, 17.704], [8.59, 2.682, 19.529], [2.671, 7.819, 20.276], [9.005, 0.869, 23.896], [3.62, 3.048, 15.532], [3.654, 4.289, 17.19], [10.305, 6.115, 23.528], [9.718, 10.486, 15.968], [2.392, 4.366, 22.425], [5.057, 9.613, 23.523], [6.522, 2.617, 22.137], [1.277, 9.616, 22.141], [10.332, 4.124, 16.89], [2.49, 0.88, 20.314], [6.202, 4.362, 23.955], [1.104, 5.708, 16.673], [9.051, 2.62, 21.943], [5.054, 6.114, 23.531], [2.389, 0.867, 22.424], [3.802, 2.623, 21.945], [3.499, 9.666, 19.675], [7.643, 7.865, 22.425], [5.171, 2.644, 19.981], [1.273, 6.114, 22.134], [6.747, 2.488, 18.896], [3.752, 5.68, 15.601], [7.731, 7.826, 20.341], [1.803, 2.637, 19.433], [9.009, 4.373, 23.901], [3.805, 9.613, 21.939], [1.272, 2.616, 22.134], [3.74, 2.707, 18.627], [5.174, 0.4, 19.89], [2.205, 4.268, 20.344], [10.464, 6.97, 19.147], [1.956, 2.225, 14.915], [9.091, 2.287, 17.487], [10.304, 9.614, 23.53], [4.261, 6.409, 19.954], [0.954, 7.863, 23.951], [0.948, 0.867, 23.952], [5.054, 2.616, 23.53], [3.463, 9.422, 17.656], [0.952, 4.363, 23.951], [9.754, 4.365, 18.773], [3.761, 7.866, 23.893], [6.75, 9.581, 19.659], [10.303, 2.616, 23.528], [10.123, 10.176, 20.048], [6.512, 4.334, 14.598], [6.956, 5.491, 16.052], [6.528, 9.614, 22.131], [9.051, 6.117, 21.942], [7.299, 9.732, 15.012], [5.127, 4.632, 20.035], [5.784, 2.424, 15.472], [8.855, 9.564, 18.715], [5.644, 4.266, 17.029], [8.204, 8.673, 16.794], [1.417, 7.556, 17.813], [7.818, 6.535, 17.803], [8.04, 5.885, 12.464], [2.56, 5.995, 11.295], [6.064, 1.919, 13.277], [8.49, 3.01, 12.854], [4.851, 0.786, 16.319], [6.432, 4.206, 12.486], [0.613, 9.288, 14.734], [9.704, 4.872, 13.439], [7.866, 4.415, 20.369], [2.222, 6.158, 14.486], [8.899, 4.937, 15.711], [7.882, 1.105, 12.926], [4.272, 7.914, 11.912], [1.139, 9.454, 18.979], [1.62, 3.194, 17.448], [7.888, 1.744, 15.21]]}, "structure_after_r2SCAN": {"cell_angstrom": [10.5, 10.5, 29.0], "elements": "Si Si O O Si O O Si O Si Si Si O O O O Si Si O O O O Si O O O O O Si O Si O O O O O Si O Si O Si O O O O O O O O O Si O Si Si Si Si O Si O O O O O Si Si O O O O O O Si O O O O O O Hf O O O O O Hf O O Hf O Hf O O Hf O O O Hf Hf O Hf Hf O O Hf O O O O Hf Hf O Hf Hf Hf O O O O Hf O O O O O O O Hf O Hf Hf O O Hf O O O O Hf Hf Hf O Hf O O O O Lu O O Pa Pa O O O O O O Lu Lu Lu O Pa O Pa O O O O", "tags": "100111101110010111010010101001011010100111000111111010001110000100111010112212212112222221111121121222211212222121211112221111112122212121211122111111111111111111111111", "positions_angstrom": [[9.726, 1.971, 15.77], [10.06, 7.42, 6.144], [2.42, 7.739, 7.282], [3.469, 7.93, 9.548], [1.769, 1.85, 11.652], [0.824, 3.539, 9.289], [6.597, 4.342, 10.44], [6.4, 3.985, 6.69], [5.54, 9.792, 10.256], [4.373, 10.532, 16.01], [5.787, 8.616, 11.355], [7.18, 6.887, 5.837], [9.618, 8.591, 7.196], [5.076, 9.554, 14.89], [2.889, 2.609, 8.206], [0.571, 9.602, 9.808], [10.313, 3.513, 10.541], [7.807, 4.473, 9.441], [6.654, 5.325, 5.748], [10.595, 4.751, 11.481], [2.307, 5.9, 5.486], [6.117, 7.909, 5.107], [3.493, 4.541, 11.309], [0.992, 3.598, 6.68], [4.094, 4.323, 9.842], [8.722, 7.001, 5.278], [9.563, 7.898, 11.084], [6.251, 1.048, 8.254], [8.091, 9.01, 7.56], [4.498, 4.764, 12.517], [3.432, 8.661, 8.132], [2.284, 0.888, 10.447], [2.559, 8.43, 15.23], [0.709, 1.144, 8.128], [7.424, 0.969, 10.816], [4.889, 4.062, 7.26], [8.317, 6.852, 10.965], [2.571, 5.163, 7.961], [4.986, 8.916, 5.732], [1.793, 8.353, 11.674], [1.585, 0.178, 9.127], [10.447, 9.913, 12.554], [0.806, 8.001, 5.24], [0.138, 6.085, 6.904], [6.625, 2.439, 6.109], [6.847, 7.565, 10.788], [0.179, 2.11, 11.38], [10.805, 2.906, 14.99], [2.002, 1.313, 13.185], [8.885, 3.323, 9.838], [3.041, 7.548, 11.018], [2.778, 10.134, 8.125], [0.266, 8.952, 11.285], [1.266, 2.675, 8.015], [3.678, 4.028, 8.326], [6.469, 0.862, 6.629], [8.528, 5.939, 9.649], [6.512, 9.115, 14.321], [7.066, 7.738, 15.023], [7.447, 4.266, 7.889], [7.717, 10.283, 6.573], [4.834, 8.659, 7.338], [3.55, 8.438, 5.045], [6.757, 0.176, 9.565], [1.484, 5.181, 6.735], [7.299, 7.582, 7.323], [2.564, 3.261, 11.673], [7.858, 9.584, 9.046], [0.658, 6.842, 13.681], [5.354, 0.035, 5.704], [6.436, 9.246, 12.704], [2.321, 7.546, 5.667], [2.926, 0.659, 15.466], [11.094, 2.076, 19.381], [4.431, 4.921, 23.49], [6.876, 8.415, 23.538], [1.83, 4.54, 14.351], [7.196, 6.664, 21.726], [8.313, 1.416, 22.006], [3.967, 6.68, 17.866], [4.475, 6.66, 21.53], [10.748, 8.529, 16.087], [5.84, 8.759, 19.456], [9.73, 10.163, 21.529], [8.314, 4.915, 22.012], [9.684, 8.416, 23.487], [4.43, 1.416, 23.481], [3.064, 8.413, 22.008], [6.871, 1.411, 23.531], [9.406, 6.651, 19.252], [8.597, 1.279, 19.952], [7.181, 9.728, 17.286], [9.225, 3.199, 19.15], [3.34, 8.346, 19.88], [9.678, 1.418, 23.482], [4.185, 3.411, 15.24], [3.974, 4.906, 16.718], [10.978, 6.663, 23.115], [10.262, 10.956, 15.59], [3.065, 4.915, 22.012], [5.729, 10.161, 23.11], [7.195, 3.166, 21.724], [1.95, 10.164, 21.728], [10.944, 4.583, 16.491], [3.182, 1.446, 19.903], [6.875, 4.91, 23.542], [1.89, 6.07, 16.469], [9.723, 3.169, 21.53], [5.727, 6.662, 23.118], [3.061, 1.415, 22.01], [4.474, 3.171, 21.531], [4.166, 10.201, 19.34], [8.316, 8.413, 22.012], [5.777, 3.212, 19.508], [1.946, 6.663, 21.721], [7.379, 3.064, 18.403], [4.217, 6.124, 15.096], [8.456, 8.391, 19.942], [2.397, 3.145, 19.046], [9.682, 4.921, 23.488], [4.478, 10.161, 21.525], [1.944, 3.164, 21.72], [4.301, 3.333, 18.222], [5.831, 0.93, 19.448], [2.814, 4.798, 19.919], [11.14, 7.501, 18.754], [2.46, 2.627, 14.809], [9.778, 2.724, 17.194], [10.977, 10.163, 23.117], [4.963, 6.943, 19.556], [1.626, 8.411, 23.538], [1.62, 1.415, 23.539], [5.726, 3.164, 23.117], [4.023, 9.642, 17.356], [1.625, 4.911, 23.538], [10.47, 4.835, 18.417], [4.434, 8.414, 23.48], [7.408, 10.116, 19.23], [10.976, 3.164, 23.115], [10.745, 10.662, 19.624], [7.145, 4.658, 14.508], [7.409, 5.954, 15.905], [7.2, 10.162, 21.718], [9.724, 6.666, 21.529], [7.804, 10.079, 14.549], [5.8, 5.168, 19.732], [6.295, 2.855, 15.578], [9.459, 10.126, 18.264], [5.994, 4.886, 16.81], [8.87, 9.108, 16.42], [2.137, 8.078, 17.449], [8.407, 7.038, 17.511], [8.175, 6.012, 12.35], [2.677, 6.0, 11.317], [6.331, 2.137, 13.349], [8.621, 3.181, 12.676], [5.386, 1.178, 16.385], [6.563, 4.317, 12.488], [1.248, 9.941, 14.355], [9.81, 5.049, 13.349], [8.525, 4.95, 19.958], [2.564, 6.527, 14.054], [9.395, 5.416, 15.593], [8.096, 1.279, 12.831], [4.376, 7.948, 11.883], [1.788, 9.99, 18.618], [2.155, 3.433, 16.959], [8.276, 2.055, 15.129]]}, "run_times": ["melt and quench of 2 cells with the learned potential PET-MAD, 64 runs (168 atoms): 2,762 to 5,632 s each on 4 vCPUs (AMD EPYC, Intel Xeon).", "r²SCAN relaxation, 128 runs (168 atoms): 359 to 2,607 s each on 16 vCPUs (AMD EPYC, Intel Xeon).", "HSE06 single point, 4 runs (168 atoms): 468 to 1,078 s each on 16 vCPUs (AMD EPYC, Intel Xeon)."]}